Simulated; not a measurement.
{"formula": "La4PdS7", "space_group": "C2/m", "property": "plasma frequency and Fermi velocity", "method": {"name": "r²SCAN", "program": "The DFT code and BoltzTraP2 26.3.1", "known_error": "In our tests on 28 metals, its plasma frequencies missed the measured ones by 13% in the median and were mostly too high, most of all in the magnets Fe and FeSn, at 1.7 and 2.6 times the measured."}, "notes": ["BoltzTraP2 interpolated the bands from 518 irreducible k-points. The sums over the Fermi surface are at 300 K, without spin–orbit coupling. The plasma frequency is Drude's, unscreened. All electrons are taken to have one mean free path λ, which isn't calculated. Correlations that make electrons heavier are left out."], "caution": "Some of these results are doubtful; see the notes after them.", "structure": {"cell": {"a": 15.436, "b": 4.731, "c": 10.791, "beta": 130.63}, "sites": [["La", "4i", 0.2747, 0, 0.6708], ["La", "4i", 0.4131, 0, 0.2176], ["Pd", "2a", 0, 0, 0], ["S", "2b", 0, 0.5, 0], ["S", "4i", 0.0719, 0, 0.2707], ["S", "4i", 0.216, 0, 0.8625], ["S", "4i", 0.3632, 0, 0.4455]], "relaxed_in": "r²SCAN", "starting_structure": "a calculated one from the Open Quantum Materials Database"}, "values": {"plasma_frequency_eV": 0.73, "rms_fermi_velocity_1e5_m_per_s": 1.96, "resistivity_times_mean_free_path_1e-16_ohm_m2": 218, "lowest_plasma_frequency_eV": 0.16, "highest_plasma_frequency_eV": 1.2, "resistivity_times_mean_free_path_along_best_axis_1e-16_ohm_m2": 90.2, "resistivity_times_mean_free_path_along_worst_axis_1e-16_ohm_m2": null}, "ground_state": {"method": "r²SCAN", "program": "dft", "energy_above_hull_meV_per_atom": 88, "magnetic_order": "none"}, "notes_on_the_results": {"notes": ["The plasma frequency is 1.20 eV along b, 0.37 at 14° from c and 0.16 at 14° from the normal to the bc plane, with a root mean square of 0.73. On their own k-mesh, these sums have 0.13 states per eV and atom at the Fermi level.", "The resistivity times λ is 90.2 × 10⁻¹⁶ Ω m² along b, 438 at 10° from c and 2400 at 10° from the normal to the bc plane, with a harmonic mean of 218. A product of over 999 isn't given as a value, since it is only rough, and the k-mesh's noise can make it far too low.", "A plasma frequency under 0.2 eV may be mostly the k-mesh's noise.", "In this method it has few carriers, whose number rests on a slight overlap of the bands, so these figures are only rough.", "The remaining notes are on the crystal's structure and ground state.", "The ground state's bands, in r²SCAN, touch or overlap only slightly, and that functional can close a real gap."]}, "run_times": {"this_property": ["r²SCAN single point with band energies, 5 runs (12 atoms, 160 k-points): from 15 s (bands at 85 k-points) to 34 s (bands at 320 k-points) on 16 vCPUs (AMD EPYC), summing to 2.1 min.", "BoltzTraP2, band interpolation and Boltzmann transport, 3 runs (12 atoms, 4 bands): from 4 s (85 irreducible k-points) to 4 s (518 irreducible k-points) on 4 vCPUs (AMD EPYC), summing to 12 s.", "Together these used 34 vCPU-minutes."]}}